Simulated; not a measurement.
{"series": "dissociative adsorption, as the cover of the other sites changes (reaction: AsH₃(g) → AsH₂* + H*; crystal: Si; face: (001)-2×1; at the two atoms of one dimer (bare Ge and bare Ge))", "what_changes": "the cover of the other sites", "about": "These values are gathered from the members' own records, and the series may have further members that aren't given here. A pair of members is compared in the methods that have both. The methods disagree on it if two put it in opposite orders, each by more than any stated margin, and it's otherwise too close to tell if one is within that margin. Signs are counted likewise. A percentage is null where the mean size is within the margin. Agreement between methods doesn't show that they're right.", "quantities": [{"quantity": "the barrier from the lowest earlier minimum on the surface to the saddle, in eV", "methods_and_checks": [{"for": ["H"], "about": "Plane-wave PAW DFT on slabs in the DFT code, with no zero-point terms. A learned potential proposed the structures, r²SCAN+rVV10 converged them, and any other method is a single point on those. This sort of step missed our check against measurements. Against 3 measured activation energies of hydrides' and HCl's sticking on Si(001) and Ge(001), with zero-point terms added and the lowest of our mechanisms for each, r²SCAN+rVV10 was off by 0.33 eV on average (98% of their mean size), and too low in each. On the same structures the error was 0.26 eV (77%) in HSE06-D3(BJ), 0.21 eV (62%) in rev-vdW-DF2, 0.19 eV (57%) in RPBE. An apparent activation energy of sticking is only a rough measure of the saddle's energy from the gas. RPBE has no dispersion term, so can put a state that dispersion binds, as it does a large adsorbed molecule, far too high. The methods' agreement is therefore also counted without it. A value “on a cluster” is a hybrid's on the slab, corrected to the named method on a cluster that is cut from it, and so isn't independent of that hybrid's."}, {"for": ["none"], "about": "Plane-wave PAW DFT on slabs in the DFT code, with no zero-point terms. A learned potential proposed the structures, r²SCAN+rVV10 converged them, and any other method is a single point on those. This sort of step missed our check against measurements. Against 3 measured activation energies of hydrides' and HCl's sticking on Si(001) and Ge(001), with zero-point terms added and the lowest of our mechanisms for each, r²SCAN+rVV10 was off by 0.33 eV on average (98% of their mean size), and too low in each. On the same structures the error was 0.26 eV (77%) in HSE06-D3(BJ), 0.21 eV (62%) in rev-vdW-DF2, 0.19 eV (57%) in RPBE. An apparent activation energy of sticking is only a rough measure of the saddle's energy from the gas. RPBE has no dispersion term, so can put a state that dispersion binds, as it does a large adsorbed molecule, far too high. The methods' agreement is therefore also counted without it."}], "members": [{"member": "H", "r²SCAN+rVV10": 0.61, "CCSD(T) on a cluster": 0.75, "HSE06-D3(BJ)": 0.69, "rev-vdW-DF2": 0.64, "RPBE": 0.65, "ωB97M-V": 0.89}, {"member": "none", "note": "Its own record lists a doubt.", "r²SCAN+rVV10": 0.81, "HSE06-D3(BJ)": 0.93, "rev-vdW-DF2": 0.83, "RPBE": 0.83}], "agreement": {"margin": 0.03, "all methods but CCSD(T) on a cluster and RPBE": {"on_each_member's_sign": {"agree": 2, "disagree": 0}, "on_each_pair's_order": {"agree": 1, "disagree": 0}}, "all methods": {"on_each_member's_sign": {"agree": 2, "disagree": 0}, "on_each_pair's_order": {"agree": 1, "disagree": 0}}, "HSE06-D3(BJ) against r²SCAN+rVV10": {"on_each_member's_sign": {"agree": 2, "disagree": 0}, "on_each_pair's_order": {"agree": 1, "disagree": 0}, "mean_difference": 0.1, "mean_absolute_difference_as_percent_of_the_mean_size": 14.1, "mean_absolute_difference_in_changes_between_members_as_percent_of_their_mean_size": 20.0}, "rev-vdW-DF2 against r²SCAN+rVV10": {"on_each_member's_sign": {"agree": 2, "disagree": 0}, "on_each_pair's_order": {"agree": 1, "disagree": 0}, "mean_difference": 0.025, "mean_absolute_difference_as_percent_of_the_mean_size": 3.5, "mean_absolute_difference_in_changes_between_members_as_percent_of_their_mean_size": 5.0}, "RPBE against r²SCAN+rVV10": {"on_each_member's_sign": {"agree": 2, "disagree": 0}, "on_each_pair's_order": {"agree": 1, "disagree": 0}, "mean_difference": 0.03, "mean_absolute_difference_as_percent_of_the_mean_size": 4.2, "mean_absolute_difference_in_changes_between_members_as_percent_of_their_mean_size": 10.0}}}, {"quantity": "the largest rise on the whole way from the reactants to the products, any desorption included, in eV", "methods_and_checks": [{"for": ["H"], "about": "Plane-wave PAW DFT on slabs in the DFT code, with no zero-point terms. A learned potential proposed the structures, r²SCAN+rVV10 converged them, and any other method is a single point on those. This sort of step missed our check against measurements. Against 3 measured activation energies of hydrides' and HCl's sticking on Si(001) and Ge(001), with zero-point terms added and the lowest of our mechanisms for each, r²SCAN+rVV10 was off by 0.33 eV on average (98% of their mean size), and too low in each. On the same structures the error was 0.26 eV (77%) in HSE06-D3(BJ), 0.21 eV (62%) in rev-vdW-DF2, 0.19 eV (57%) in RPBE. An apparent activation energy of sticking is only a rough measure of the saddle's energy from the gas. RPBE has no dispersion term, so can put a state that dispersion binds, as it does a large adsorbed molecule, far too high. The methods' agreement is therefore also counted without it. A value “on a cluster” is a hybrid's on the slab, corrected to the named method on a cluster that is cut from it, and so isn't independent of that hybrid's."}, {"for": ["none"], "about": "Plane-wave PAW DFT on slabs in the DFT code, with no zero-point terms. A learned potential proposed the structures, r²SCAN+rVV10 converged them, and any other method is a single point on those. This sort of step missed our check against measurements. Against 3 measured activation energies of hydrides' and HCl's sticking on Si(001) and Ge(001), with zero-point terms added and the lowest of our mechanisms for each, r²SCAN+rVV10 was off by 0.33 eV on average (98% of their mean size), and too low in each. On the same structures the error was 0.26 eV (77%) in HSE06-D3(BJ), 0.21 eV (62%) in rev-vdW-DF2, 0.19 eV (57%) in RPBE. An apparent activation energy of sticking is only a rough measure of the saddle's energy from the gas. RPBE has no dispersion term, so can put a state that dispersion binds, as it does a large adsorbed molecule, far too high. The methods' agreement is therefore also counted without it."}], "members": [{"member": "H", "r²SCAN+rVV10": 0.61, "CCSD(T) on a cluster": 0.75, "HSE06-D3(BJ)": 0.69, "rev-vdW-DF2": 0.64, "RPBE": 0.65, "ωB97M-V": 0.89}, {"member": "none", "note": "Its own record lists a doubt.", "r²SCAN+rVV10": 0.81, "HSE06-D3(BJ)": 0.93, "rev-vdW-DF2": 0.83, "RPBE": 0.83}], "agreement": {"margin": 0.03, "all methods but CCSD(T) on a cluster and RPBE": {"on_each_member's_sign": {"agree": 2, "disagree": 0}, "on_each_pair's_order": {"agree": 1, "disagree": 0}}, "all methods": {"on_each_member's_sign": {"agree": 2, "disagree": 0}, "on_each_pair's_order": {"agree": 1, "disagree": 0}}, "HSE06-D3(BJ) against r²SCAN+rVV10": {"on_each_member's_sign": {"agree": 2, "disagree": 0}, "on_each_pair's_order": {"agree": 1, "disagree": 0}, "mean_difference": 0.1, "mean_absolute_difference_as_percent_of_the_mean_size": 14.1, "mean_absolute_difference_in_changes_between_members_as_percent_of_their_mean_size": 20.0}, "rev-vdW-DF2 against r²SCAN+rVV10": {"on_each_member's_sign": {"agree": 2, "disagree": 0}, "on_each_pair's_order": {"agree": 1, "disagree": 0}, "mean_difference": 0.025, "mean_absolute_difference_as_percent_of_the_mean_size": 3.5, "mean_absolute_difference_in_changes_between_members_as_percent_of_their_mean_size": 5.0}, "RPBE against r²SCAN+rVV10": {"on_each_member's_sign": {"agree": 2, "disagree": 0}, "on_each_pair's_order": {"agree": 1, "disagree": 0}, "mean_difference": 0.03, "mean_absolute_difference_as_percent_of_the_mean_size": 4.2, "mean_absolute_difference_in_changes_between_members_as_percent_of_their_mean_size": 10.0}}}, {"quantity": "the saddle's energy from the gas, in eV", "methods_and_checks": [{"for": ["H"], "about": "Plane-wave PAW DFT on slabs in the DFT code, with no zero-point terms. A learned potential proposed the structures, r²SCAN+rVV10 converged them, and any other method is a single point on those. This sort of step missed our check against measurements. Against 3 measured activation energies of hydrides' and HCl's sticking on Si(001) and Ge(001), with zero-point terms added and the lowest of our mechanisms for each, r²SCAN+rVV10 was off by 0.33 eV on average (98% of their mean size), and too low in each. On the same structures the error was 0.26 eV (77%) in HSE06-D3(BJ), 0.21 eV (62%) in rev-vdW-DF2, 0.19 eV (57%) in RPBE. An apparent activation energy of sticking is only a rough measure of the saddle's energy from the gas. RPBE has no dispersion term, so can put a state that dispersion binds, as it does a large adsorbed molecule, far too high. The methods' agreement is therefore also counted without it. A value “on a cluster” is a hybrid's on the slab, corrected to the named method on a cluster that is cut from it, and so isn't independent of that hybrid's."}, {"for": ["none"], "about": "Plane-wave PAW DFT on slabs in the DFT code, with no zero-point terms. A learned potential proposed the structures, r²SCAN+rVV10 converged them, and any other method is a single point on those. This sort of step missed our check against measurements. Against 3 measured activation energies of hydrides' and HCl's sticking on Si(001) and Ge(001), with zero-point terms added and the lowest of our mechanisms for each, r²SCAN+rVV10 was off by 0.33 eV on average (98% of their mean size), and too low in each. On the same structures the error was 0.26 eV (77%) in HSE06-D3(BJ), 0.21 eV (62%) in rev-vdW-DF2, 0.19 eV (57%) in RPBE. An apparent activation energy of sticking is only a rough measure of the saddle's energy from the gas. RPBE has no dispersion term, so can put a state that dispersion binds, as it does a large adsorbed molecule, far too high. The methods' agreement is therefore also counted without it."}], "members": [{"member": "H", "r²SCAN+rVV10": -0.15, "CCSD(T) on a cluster": -0.01, "HSE06-D3(BJ)": -0.25, "rev-vdW-DF2": 0.0, "RPBE": 0.42, "ωB97M-V": 0.08}, {"member": "none", "note": "Its own record lists a doubt.", "r²SCAN+rVV10": -0.17, "HSE06-D3(BJ)": -0.24, "rev-vdW-DF2": 0.01, "RPBE": 0.45}], "agreement": {"margin": 0.03, "all methods but CCSD(T) on a cluster and RPBE": {"on_each_member's_sign": {"agree": 0, "disagree": 1, "too_close_to_tell": 1}, "on_each_pair's_order": {"agree": 0, "disagree": 0, "too_close_to_tell": 1}}, "all methods": {"on_each_member's_sign": {"agree": 0, "disagree": 2}, "on_each_pair's_order": {"agree": 0, "disagree": 0, "too_close_to_tell": 1}}, "HSE06-D3(BJ) against r²SCAN+rVV10": {"on_each_member's_sign": {"agree": 2, "disagree": 0}, "on_each_pair's_order": {"agree": 0, "disagree": 0, "too_close_to_tell": 1}, "mean_difference": -0.085, "mean_absolute_difference_as_percent_of_the_mean_size": 53.1, "mean_absolute_difference_in_changes_between_members_as_percent_of_their_mean_size": null}, "rev-vdW-DF2 against r²SCAN+rVV10": {"on_each_member's_sign": {"agree": 0, "disagree": 0, "too_close_to_tell": 2}, "on_each_pair's_order": {"agree": 0, "disagree": 0, "too_close_to_tell": 1}, "mean_difference": 0.165, "mean_absolute_difference_as_percent_of_the_mean_size": 103.1, "mean_absolute_difference_in_changes_between_members_as_percent_of_their_mean_size": null}, "RPBE against r²SCAN+rVV10": {"on_each_member's_sign": {"agree": 0, "disagree": 2}, "on_each_pair's_order": {"agree": 0, "disagree": 0, "too_close_to_tell": 1}, "mean_difference": 0.595, "mean_absolute_difference_as_percent_of_the_mean_size": 371.9, "mean_absolute_difference_in_changes_between_members_as_percent_of_their_mean_size": null}}}, {"quantity": "the adsorption energy, in eV", "methods_and_checks": [{"for": ["H"], "about": "Plane-wave PAW DFT on slabs in the DFT code, with no zero-point terms. A learned potential proposed the structures, r²SCAN+rVV10 converged them, and any other method is a single point on those. This sort of step missed our check against measurements. Against 3 measured activation energies of hydrides' and HCl's sticking on Si(001) and Ge(001), with zero-point terms added and the lowest of our mechanisms for each, r²SCAN+rVV10 was off by 0.33 eV on average (98% of their mean size), and too low in each. On the same structures the error was 0.26 eV (77%) in HSE06-D3(BJ), 0.21 eV (62%) in rev-vdW-DF2, 0.19 eV (57%) in RPBE. An apparent activation energy of sticking is only a rough measure of the saddle's energy from the gas. RPBE has no dispersion term, so can put a state that dispersion binds, as it does a large adsorbed molecule, far too high. The methods' agreement is therefore also counted without it. A value “on a cluster” is a hybrid's on the slab, corrected to the named method on a cluster that is cut from it, and so isn't independent of that hybrid's."}, {"for": ["none"], "about": "Plane-wave PAW DFT on slabs in the DFT code, with no zero-point terms. A learned potential proposed the structures, r²SCAN+rVV10 converged them, and any other method is a single point on those. This sort of step missed our check against measurements. Against 3 measured activation energies of hydrides' and HCl's sticking on Si(001) and Ge(001), with zero-point terms added and the lowest of our mechanisms for each, r²SCAN+rVV10 was off by 0.33 eV on average (98% of their mean size), and too low in each. On the same structures the error was 0.26 eV (77%) in HSE06-D3(BJ), 0.21 eV (62%) in rev-vdW-DF2, 0.19 eV (57%) in RPBE. An apparent activation energy of sticking is only a rough measure of the saddle's energy from the gas. RPBE has no dispersion term, so can put a state that dispersion binds, as it does a large adsorbed molecule, far too high. The methods' agreement is therefore also counted without it."}], "members": [{"member": "H", "r²SCAN+rVV10": -0.76, "CCSD(T) on a cluster": -0.77, "HSE06-D3(BJ)": -0.94, "rev-vdW-DF2": -0.65, "RPBE": -0.23, "ωB97M-V": -0.81}, {"member": "none", "note": "Its own record lists a doubt.", "r²SCAN+rVV10": -0.98, "HSE06-D3(BJ)": -1.17, "rev-vdW-DF2": -0.81, "RPBE": -0.38}], "agreement": {"margin": 0.03, "all methods but CCSD(T) on a cluster and RPBE": {"on_each_member's_sign": {"agree": 2, "disagree": 0}, "on_each_pair's_order": {"agree": 1, "disagree": 0}}, "all methods": {"on_each_member's_sign": {"agree": 2, "disagree": 0}, "on_each_pair's_order": {"agree": 1, "disagree": 0}}, "HSE06-D3(BJ) against r²SCAN+rVV10": {"on_each_member's_sign": {"agree": 2, "disagree": 0}, "on_each_pair's_order": {"agree": 1, "disagree": 0}, "mean_difference": -0.185, "mean_absolute_difference_as_percent_of_the_mean_size": 21.3, "mean_absolute_difference_in_changes_between_members_as_percent_of_their_mean_size": 4.5}, "rev-vdW-DF2 against r²SCAN+rVV10": {"on_each_member's_sign": {"agree": 2, "disagree": 0}, "on_each_pair's_order": {"agree": 1, "disagree": 0}, "mean_difference": 0.14, "mean_absolute_difference_as_percent_of_the_mean_size": 16.1, "mean_absolute_difference_in_changes_between_members_as_percent_of_their_mean_size": 27.3}, "RPBE against r²SCAN+rVV10": {"on_each_member's_sign": {"agree": 2, "disagree": 0}, "on_each_pair's_order": {"agree": 1, "disagree": 0}, "mean_difference": 0.565, "mean_absolute_difference_as_percent_of_the_mean_size": 64.9, "mean_absolute_difference_in_changes_between_members_as_percent_of_their_mean_size": 31.8}}}, {"quantity": "the reaction energy, in eV", "methods_and_checks": [{"for": ["H"], "about": "Plane-wave PAW DFT on slabs in the DFT code, with no zero-point terms. A learned potential proposed the structures, r²SCAN+rVV10 converged them, and any other method is a single point on those. This sort of step missed our check against measurements. Against 3 measured activation energies of hydrides' and HCl's sticking on Si(001) and Ge(001), with zero-point terms added and the lowest of our mechanisms for each, r²SCAN+rVV10 was off by 0.33 eV on average (98% of their mean size), and too low in each. On the same structures the error was 0.26 eV (77%) in HSE06-D3(BJ), 0.21 eV (62%) in rev-vdW-DF2, 0.19 eV (57%) in RPBE. An apparent activation energy of sticking is only a rough measure of the saddle's energy from the gas. RPBE has no dispersion term, so can put a state that dispersion binds, as it does a large adsorbed molecule, far too high. The methods' agreement is therefore also counted without it. A value “on a cluster” is a hybrid's on the slab, corrected to the named method on a cluster that is cut from it, and so isn't independent of that hybrid's."}, {"for": ["none"], "about": "Plane-wave PAW DFT on slabs in the DFT code, with no zero-point terms. A learned potential proposed the structures, r²SCAN+rVV10 converged them, and any other method is a single point on those. This sort of step missed our check against measurements. Against 3 measured activation energies of hydrides' and HCl's sticking on Si(001) and Ge(001), with zero-point terms added and the lowest of our mechanisms for each, r²SCAN+rVV10 was off by 0.33 eV on average (98% of their mean size), and too low in each. On the same structures the error was 0.26 eV (77%) in HSE06-D3(BJ), 0.21 eV (62%) in rev-vdW-DF2, 0.19 eV (57%) in RPBE. An apparent activation energy of sticking is only a rough measure of the saddle's energy from the gas. RPBE has no dispersion term, so can put a state that dispersion binds, as it does a large adsorbed molecule, far too high. The methods' agreement is therefore also counted without it."}], "members": [{"member": "H", "r²SCAN+rVV10": -2.03, "CCSD(T) on a cluster": -2.11, "HSE06-D3(BJ)": -2.14, "rev-vdW-DF2": -1.72, "RPBE": -1.32, "ωB97M-V": -2.13}, {"member": "none", "note": "Its own record lists a doubt.", "r²SCAN+rVV10": -1.85, "HSE06-D3(BJ)": -1.95, "rev-vdW-DF2": -1.54, "RPBE": -1.1}], "agreement": {"margin": 0.03, "all methods but CCSD(T) on a cluster and RPBE": {"on_each_member's_sign": {"agree": 2, "disagree": 0}, "on_each_pair's_order": {"agree": 1, "disagree": 0}}, "all methods": {"on_each_member's_sign": {"agree": 2, "disagree": 0}, "on_each_pair's_order": {"agree": 1, "disagree": 0}}, "HSE06-D3(BJ) against r²SCAN+rVV10": {"on_each_member's_sign": {"agree": 2, "disagree": 0}, "on_each_pair's_order": {"agree": 1, "disagree": 0}, "mean_difference": -0.105, "mean_absolute_difference_as_percent_of_the_mean_size": 5.4, "mean_absolute_difference_in_changes_between_members_as_percent_of_their_mean_size": 5.6}, "rev-vdW-DF2 against r²SCAN+rVV10": {"on_each_member's_sign": {"agree": 2, "disagree": 0}, "on_each_pair's_order": {"agree": 1, "disagree": 0}, "mean_difference": 0.31, "mean_absolute_difference_as_percent_of_the_mean_size": 16.0, "mean_absolute_difference_in_changes_between_members_as_percent_of_their_mean_size": 0.0}, "RPBE against r²SCAN+rVV10": {"on_each_member's_sign": {"agree": 2, "disagree": 0}, "on_each_pair's_order": {"agree": 1, "disagree": 0}, "mean_difference": 0.73, "mean_absolute_difference_as_percent_of_the_mean_size": 37.6, "mean_absolute_difference_in_changes_between_members_as_percent_of_their_mean_size": 22.2}}}]}